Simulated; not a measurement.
{"formula": "Ca2Pd2Pt", "space_group": "Immm", "property": "orbital make-up of the electronic states", "method": {"name": "r²SCAN, with Löwdin's projections of the states", "program": "our DFT code", "known_error": "In our tests on 61 crystals, our DFT code and VASP agreed within 0.05 eV on a centre and 1 point on a share nine times in ten, but another choice of orbitals often changes a share by 10 to 60% of itself, and typically moves a centre by 0.1 eV, or by 0.3 for an early metal's d and 0.7 for a metal's p."}, "notes": ["Our DFT code projects the states on free atoms' orbitals, made orthogonal by Löwdin's method, and our own script averages over energy, so counts and shares are approximate.", "A shell's centre is the mean energy of the middle 80% of its filled states, over all its element's atoms, and its marks are the means around their 10% and 90% points. Its count includes its share of the bonds, so a formally empty shell has one too.", "Energies are from the Fermi level, and states are counted down to −12 eV. A shell may have gaps between its marks, so its centre is a mean and needn't be a level. Weight in a distant band can pull a mark far out, and the centre too.", "Densities of states are of both spins, and are converged to about 5%, except beside narrow peaks and in dips. Those at the Fermi level are averaged over about 0.1 eV, so beside a steep edge they take in its tail.", "The rest of the states lies in shells that aren't named, such as most elements' outer s, or in no orbital, as between the atoms. Most metals' empty p shells aren't projected on, so their neighbours' counts and shares take in part of that weight.", "The empty d shell of Ca is projected on for the shares, and not for the counts.", "The d shell of Ca is wide enough to take in part of the neighbours' states, so its weight at the Fermi level can be too high.", "These states are calculated without spin–orbit coupling, which would split Pt 5d."], "structure": {"cell": {"a": 4.537, "b": 5.426, "c": 8.45}, "sites": [["Ca", "4i", 0, 0, 0.3009], ["Pd", "4g", 0, 0.2574, 0], ["Pt", "2b", 0, 0.5, 0.5]], "relaxed_in": "r²SCAN", "starting_structure": "a calculated one from the Alexandria database"}, "values": {"filled_shells": {"Pd 4d": {"electrons_per_atom": 9.5, "centre_eV": -2.9, "lower_mark_eV": -4.3, "upper_mark_eV": -1.4}, "Pt 5d": {"electrons_per_atom": 9.3, "centre_eV": -2.73, "lower_mark_eV": -4.3, "upper_mark_eV": -1.2}}, "states_at_the_fermi_level_per_eV_per_atom": 0.27, "mean_states_per_eV_per_atom_in_ranges_from_the_fermi_level": {"−1.5 to 0 eV": 0.68, "−0.3 to 0 eV": 0.42, "0 to 0.3 eV": 0.25, "0 to 1.5 eV": 0.43}, "shares_at_the_fermi_level_percent": {"Pd 4d": 27, "Pt 5d": 19, "Ca 3d": 18, "the rest": 36}, "states_at_the_fermi_level_per_eV_per_atom_of_its_element": {"Ca 3d": 0.12, "Pd 4d": 0.18, "Pt 5d": 0.26}}, "ground_state": {"method": "r²SCAN", "program": "our DFT code", "energy_above_hull_meV_per_atom": 31, "magnetic_order": "none"}, "notes_on_the_results": {"notes": ["Within 1.5 eV of the Fermi level the density of states, per eV and atom and averaged over about 0.1 eV, is highest (1.79) at −1.45 eV. Within 1.5 eV of the Fermi level it is lowest (0.24) at +0.05 eV."]}, "run_times": {"this_property": ["Our DFT code, r²SCAN single point with density of states, 2 runs (5 atoms, 9×9×9 k-mesh, 17×17×17 k-mesh for the density of states): 13 to 17 s each on 16 vCPUs (AMD EPYC).", "Of these, the runs added for the analysis of the shells (methods run: r²SCAN) used 4.5 vCPU-minutes.", "Of these, the runs added for the analysis of the Fermi level (methods run: r²SCAN) used 3.5 vCPU-minutes.", "A calculation may also rest on runs that weren't added for it."]}}